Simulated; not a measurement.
{"formula": "Y5Ga3", "space_group": "C2/m", "property": "surface energy and work function", "of": {"face": "(0 1 0)", "terminations": ["2 Y, with Y at 0.34 Å beneath it as cut", "Y2Ga2, with 2 Y at 1.79 Å beneath it as cut"]}, "method": {"name": "r²SCAN on a slab", "program": "dft", "known_error": "In our r²SCAN tests on four faces of Fe and Ni, work functions were 0.25 to 1.0 eV too low, and Fe's mean surface energy matched measurement; other magnets' are untested."}, "notes": ["Those differ slightly, which adds to the error of any difference between the runs, and can by itself fail a check.", "The slab was started in the crystal's magnetic order, and no other was tried at the face.", "The surface stress is rough: in our test on one face of a metal, it went from 0.8 to 1.9 N/m with the mesh and the thickness.", "The cut breaks 21.1 Y–Y (3.58 to 3.94 Å) and 14.1 Y–Ga (3.03 to 3.10 Å) bonds per nm², for the two new faces together.", "The slab's two sides differ, so its energy and stress are their means, and any pair of numbers is in the order of the terminations.", "The slab is bare and stoichiometric. A learned potential (PET-OMat) chose its cut and starting positions, from which r²SCAN relaxed it, with its middle held. A reconstruction may have been missed, and no other thickness was tried."], "caution": "The crystal's structure or ground state is in some doubt; see the notes after the results.", "structure": {"cell": {"a": 8.623, "b": 14.749, "c": 6.603, "beta": 91.55}, "sites": [["Y", "4g", 0, 0.1445, 0], ["Y", "4h", 0, 0.1866, 0.5], ["Y", "4i", 0.2691, 0, 0.2824], ["Y", "8j", 0.1288, 0.3787, 0.228], ["Ga", "4i", 0.0886, 0, 0.6834], ["Ga", "8j", 0.1991, 0.2981, 0.7918]], "relaxed_in": "r²SCAN", "starting_structure": "a calculated one from the Materials Cloud three-dimensional crystals database, as copied in the data set Massive Atomic Diversity", "slab": {"atoms": 32, "thickness_A": 14.7, "surface_cell": {"a": 6.6, "b": 8.62, "gamma": 88.4}}}, "values": {"mean_surface_energy_J_per_m2": 1.17, "work_function_eV": [3.06, 3.35], "mean_tensile_surface_stress_averaged_over_directions_N_per_m": 0.8, "outer_atoms_move_out_from_slab_middle_A": [{"Y": -0.17}, {"Y": -0.05, "Ga": -0.15}]}, "ground_state": {"method": "r²SCAN", "program": "dft", "energy_above_hull_meV_per_atom": 16, "magnetic_order": "ferromagnetic", "kind_of_order_is_decided_in_this_method": false}, "notes_on_the_results": {"notes": ["The remaining notes are on the crystal's structure and ground state.", "Another structure of this formula, a measured one (COD 1528255) in space group P4/ncc, lies 6 meV per atom below the crystal.", "The magnetic order is undecided, since a rougher run with opposed spins, which are slight within the atomic spheres, ended near or below parallel spins and wasn't followed up. DFT often gives a metal weak moments that the real one lacks, so this one's may not be real."]}, "run_times": {"this_property": ["The learned potential PET-OMat, first guess at the structure, which DFT may not use (16 atoms): 8 s on 4 vCPUs (AMD EPYC).", "The learned potential PET-OMat, screening and relaxations of candidate slabs, 3 runs (at most 96 atoms): from 79 s (1 face) to 5.9 min (15 faces) on 16 vCPUs, summing to 9.2 min.", "r²SCAN relaxation in a fixed cell, 3 runs (spin-polarised, cell with vacuum, 6 steps): from 6.4 min (32 atoms, 30 k-points) to 12 min (48 atoms, 20 k-points) on 16 vCPUs (AMD EPYC), summing to 26 min.", "r²SCAN single point (48 atoms, 42 k-points, spin-polarised, cell with vacuum): 11 min on 32 vCPUs (AMD EPYC).", "r²SCAN single point, 2 runs (32 atoms, 63 k-points, spin-polarised, cell with vacuum): 8.8 to 8.9 min each on 16 vCPUs (AMD EPYC).", "r²SCAN single point, 5 runs (16 atoms, spin-polarised): from 14 min (567 k-points) to 30 min (588 k-points) on 16 vCPUs (AMD EPYC), summing to 1.7 h.", "Together these used 48 vCPU-hours.", "These runs were for 3 cuts of its faces together."]}}